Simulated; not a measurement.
{"formula": "SrHfSi3O9", "space_group": "P-6c2", "property": "point defect", "of": {"defect": "Si on Hf's site"}, "method": {"name": "HSE06 supercell at one k-point, with the atoms held where r²SCAN left them after a search in PBEsol, and corrected for its size", "program": "VASP 6.6.1, with our DFT code for the band gap and the permittivities, and pydefect 0.10.1 for the correction", "known_error": "This sort of defect wasn't checked systematically, but donors' levels deeper than 0.1 eV were 0.3 eV from measured ones on average, and anion vacancies' 0.5 eV; it binds localised holes less deeply than our study in r²SCAN, by up to 2 eV in the widest gaps."}, "notes": ["An electron that might trap itself beside it wasn't sought.", "The remaining notes are on the crystal's structure and ground state.", "The gap in r²SCAN is typically 20 to 30% too narrow, by our tests."], "caution": "Some of these results are doubtful; see the notes after them.", "structure": {"cell": {"a": 6.622, "c": 10.036}, "sites": [["Sr", "2a", 0, 0, 0], ["Hf", "2c", "1/3", "2/3", 0], ["Si", "6k", 0.4333, 0.052, 0.25], ["O", "6k", 0.419, 0.2912, 0.25], ["O", "12l", 0.0877, 0.394, 0.1157]], "relaxed_in": "r²SCAN", "starting_structure": "a guess, made by putting other elements into another crystal's structure, and relaxing or resizing it with learned potentials"}, "values": {"stable_charges": null, "transition_levels": null}, "ground_state": {"method": "r²SCAN", "program": "our DFT code", "energy_above_hull_meV_per_atom": 2, "magnetic_order": "none"}, "notes_on_the_results": {"notes": ["Charges from +2 to −2 were calculated, in a supercell of 84 atoms whose images lie 10.0 Å apart. There, at one mean-value k-point, away from Γ, VASP relaxed 14 defect structures with PBEsol, and then, with r²SCAN, the best at each charge that the defect held. A relaxation stops, often at its first step in the second functional, once it is predicted to gain under 4 meV more in the first or 8 meV in the second, and that gain is counted. One that runs out of steps may have up to 50 meV left. The size correction (after Kumagai and Oba) uses a static permittivity of 8.3.", "VASP then ran HSE06 on two of the defect's structures and on the perfect cell, with the atoms held. Those are the states that were stable in r²SCAN or might become so, and the hybrid hasn't tested any other charge. The valence-band top is the perfect cell's highest level, moved by r²SCAN's step from its k-point to the true top, and the gap of 6.5 eV is HSE06's by our DFT code. These values leave out spin–orbit coupling, which hardly changes the ground state's gap.", "Its levels in HSE06 aren't settled, since the study in r²SCAN, with self-interaction taken out, traps a hole on it, and the hybrid binds it less than that study does, and by under 0.6 eV if at all, on a structure from that study.", "Counting from the valence-band top, the study from r²SCAN's energies, in the same gap, has (+1/0) at 1.19 eV. That study's energy at a charge of +1 isn't plain r²SCAN's, whose self-interaction tends to spread a carrier. The trapped hole's energy is taken from its orbital, as calculated in the same structure without that carrier.", "These further numbers aren't settled. By HSE06's own states, at +1 and 0, (+1/0) lies 0.27 eV above the valence-band top."]}, "run_times": {"this_property": ["Our DFT code, r²SCAN single point (28 atoms, 48 k-points): 16 s on 4 vCPUs (Intel Xeon).", "Our DFT code, HSE06 single point with band energies (28 atoms, 18 k-points, bands at 1 k-point): 89 s on 16 vCPUs (Intel Xeon).", "Our DFT code, r²SCAN single point with band energies (28 atoms, 75 k-points, bands at 4 k-points): 23 s on 4 vCPUs (Intel Xeon).", "Our DFT code, r²SCAN DFPT Γ-point phonons, permittivity and Born charges with their ground state (28 atoms, 48 k-points, further k-points of its own for the field's response): 80 s on 16 vCPUs (AMD EPYC).", "pydefect, finite-size charge corrections, 20 runs: 2 to 6 s each on 4 vCPUs, summing to 59 s.", "Its runs, timed or not, include those on the perfect crystal, and the semilocal search for the defect's structures."]}}